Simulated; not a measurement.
{"formula": "RaGdCuTe3", "space_group": "Cmcm", "property": "Mössbauer parameters", "of": {"nucleus": "155Gd"}, "method": {"name": "r²SCAN+rVV10", "program": "dft", "known_error": "In our tests its isomer shifts missed 17 measured ones by 0.02 mm/s on average, of a range of 0.7."}, "notes": ["The parameters are for atoms at rest. Velocities are for the γ ray of 86.5 keV. The coupling is eQVzz, for the ground level's tabulated quadrupole moment Q of +1270 mb (Stone, IAEA, INDC(NDS)-0833, 2021).", "The isomer shift is against a source in SmPd₃, from the density at the nucleus by a straight line that is fitted to the measured shifts of 17 sites. Thirteen of those sites are in closely related silicides, and none is in an oxide. In our tests on three metals, Vzz was 0.4 to 1.6 times the measured one.", "Spin–orbit coupling is left out, which can move the gradients at and beside Gd and Te. In our tests it moved some heavy elements' by next to nothing, and Bi's in Bi₂Se₃ by over half.", "The gradients are those of the magnetic state, whose order, uneven filling of the orbitals or slight distortion can give a site a gradient or an asymmetry that the structure's symmetry forbids.", "The remaining notes are on the crystal's structure and ground state.", "Nearly all the compounds of Ra from which the hull is built are copies of like elements' compounds, so a missing competing phase is likelier than usual.", "Without spin–orbit coupling, a narrow gap in r²SCAN+rVV10 of a compound of Sb, Te, Hg or Tl can be too wide as well as too narrow.", "With spin–orbit coupling a gap in r²SCAN+rVV10 is usually too narrow, so it needn't be nearer the real one than the gap without.", "r²SCAN+rVV10 can choose the wrong magnetic order, or give one to a crystal that really has none."], "caution": "The crystal's structure or ground state is in some doubt; see the notes after the results.", "values": {"sites": {"Gd": {"isomer_shift_mm_per_s": 0.57, "quadrupole_coupling_mm_per_s": -0.96, "Vzz_1e21_V_per_m2": -2.19, "asymmetry": 0.48, "Vzz_axis": "towards a neighbouring Te"}}}, "structure": {"cell": {"a": 4.466, "b": 15.094, "c": 11.478}, "sites": [["Ra", "4c", 0, 0.2533, 0.25], ["Gd", "4a", 0, 0, 0], ["Cu", "4c", 0, 0.535, 0.25], ["Te", "4c", 0, 0.9354, 0.25], ["Te", "8f", 0, 0.3646, 0.561]], "relaxed_in": "r²SCAN+rVV10", "starting_structure": "a guess, made by putting other elements into another crystal's structure, with its cell estimated from like compounds, by learned potentials and a fit to DFT's volumes"}, "ground_state": {"method": "r²SCAN+rVV10", "program": "dft", "energy_above_hull_meV_per_atom": 0, "magnetic_order": "antiferromagnetic", "kind_of_order_is_decided_in_this_method": false}, "notes_on_the_results": {"notes": ["No hyperfine field is given, since in our tests at Eu and Gd its contact part was 3 to 8 times the whole measured field.", "The remaining notes are on the crystal's structure and ground state.", "The magnetic order is undecided, since the lowest states are too close to rank with confidence.", "The gap depends on the order: in r²SCAN+rVV10 and on the same k-points, another state, with a net moment of 7.0 μB per formula unit, has a gap that is 0.24 eV narrower.", "The ground state's band edges weren't searched for again with spin–orbit coupling, so its gap with that may be too wide."]}, "run_times": {"this_property": ["r²SCAN+rVV10 single point with electric field gradients (24 atoms, 72 k-points, spin-polarised): 4.0 min on 16 vCPUs (Intel Xeon)."]}}